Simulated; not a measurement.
{"title": "On CuI(110), one Cu atom takes 1 NMe₂ in exchange for the surface's halide", "sort": "ligand exchange", "process": "A model of a step in thermal atomic layer etching. Materials and reagents are varied systematically, so this pair needn't be a known or workable etch.", "surface": "CuI(110). The reacting atom is one of the top Cu atoms, chosen for its low coordination. It starts with 3 I as neighbours, of which no I is terminal.", "notation": "Each energy is that of its equation's right side less the left, so it's negative where energy is released. What isn't in square brackets is a gas. NMe₂ is dimethylamide.", "series": [{"series": "On chlorides, heavier halides and chlorinated surfaces, a metal atom takes 1 NMe₂ in exchange for the surface's halide", "what_changes": "the surface", "here": "CuI(110)"}, {"series": "On the (110) face of a copper(I) halide, a metal atom takes 1 NMe₂ in exchange for the surface's halide", "what_changes": "the compound", "here": "CuI"}, {"series": "On CuI(110), one Cu atom takes 1 of an anionic ligand in exchange for the surface's halide", "what_changes": "the ligand", "here": "NMe₂"}, {"series": "On chlorides, heavier halides and chlorinated surfaces, a metal atom takes as many NMe₂ as its valence", "what_changes": "the surface", "here": "CuI(110)"}], "method": {"slab": "The slab was cut from the crystal, at r²SCAN+rVV10's lattice, as a stoichiometric and nonpolar one whose ending the learned potential PET-MAD chose. Both its sides were relaxed in r²SCAN+rVV10 before its lowest atoms were held. For this record DFT relaxed all but the 12 held atoms of the slab's 48 (Cu₂₄I₂₄), in a periodic cell of 12.68 by 12.68 Å at 71° (1.52 nm²) that is 27.5 Å high.", "dft": "Plane-wave PAW DFT in our DFT code, with a cutoff of 570 eV (around which the plane waves fade out), a 2×2 mesh of k-points shifted from Γ by 0.5 and 0.5 of a step, Gaussian smearing of 0.02 eV and a dipole correction. Each gas is one molecule in a box, at the same cutoff. Structures were converged on r²SCAN+rVV10's own forces, to 0.03 eV/Å unless a doubt says otherwise, by our optimiser, in which a learned potential only chooses the next point. Each energy is then a single point with a search for lower electronic states, magnetic ones included. The values in HSE06-D3(BJ), rev-vdW-DF2, RPBE and ωB97M-V are such single points on r²SCAN+rVV10's structures, and not those methods' own minima or saddles. RPBE has no dispersion term, so can put a state that dispersion binds, as it does a large adsorbed molecule, far too high.", "search": "Each changed surface was searched with the potential PET-MAD-S 1.6, learned from r²SCAN without spin, with D3(BJ) added, in 144 to 624 relaxations from random starts, short hot dynamics, ligands placed anew and hops of anions. Only forms in which every ligand is whole and bonded to the reacting atom, and no other metal atom has moved by over 1.6 Å, were counted. Those counts include a deeper search, from new starts and with more moves of anions, for the surface without its Cu atom and 1 I. The vacancy was also searched without the limit on moves. Molecules' shapes and spins were searched with the learned potential OrbMol-v2. DFT relaxed the lowest one or few of each, and its own lowest is given. A lower form may exist.", "crystal": "The bulk crystal is CuI in the space group F-43m, relaxed in r²SCAN+rVV10, with a 6×6×6 mesh of k-points."}, "known_errors": ["This sort missed our check against the temperatures at which chlorosilanes and TiCl₄ begin to etch fluoride powders, which tests only an order. Over 17 cases, the energy of an atom's whole removal from one flat face in r²SCAN+rVV10 put 28 of 38 like pairs (74%) in the measured order, where the mark was 75% and chance gives 50%. Those cases rest on seven slabs, and no other ligand or sort of surface was tested.", "A search with twice the effort and another seed led DFT to a form of one of the changed surfaces over 0.1 eV lower in 11 of 46 repeated cases (by up to 1.33 eV). Those repeats were made without any deeper search. On halides, slabs with 1.5 to 2.1 times the atoms changed 12 cases' energies by 0.076 eV on average (2.1% of their mean size), and by at most 0.22. VASP, on the same structures and where it found the same total moments, changed 26 cases' energies by 0.035 eV on average (1.3% of their mean size), and by at most 0.18. A finer k-mesh changed 24 cases' energies by 0.007 eV on average (0.2% of their mean size), and by at most 0.08.", "With two or more ligands on the atom, one search alone can miss a far lower form. ", "Molecules and crystals passed our check of the changes between like cases, against measured or tabulated enthalpies, which include the vibrations that these energies lack. r²SCAN+rVV10's mean errors, with their shares of the enthalpies' mean size, were 0.17 eV (5%) for 19 sublimations of halides, 0.10 eV (9%) for 13 gaseous dimers and adducts, 0.31 eV (33%) for 9 gas reactions that each exchange two to four F for Cl (half of it from InF₃ alone) and 0.33 eV (35%) for 4 reactions that form gaseous acetylacetonates. In the first two groups its values mostly lie above the enthalpies. On r²SCAN+rVV10's structures the four shares were 4, 8, 50 and 52% in HSE06-D3(BJ); 11, 10, 39 and 46% in rev-vdW-DF2; 43, 42, 41 and 53% in RPBE; 4, 5, 35 and 24% in ωB97M-V.", "Energies are electronic ones, extrapolated to no smearing, with no zero-point, thermal or entropy terms and no spin–orbit coupling. They hold for this slab and coverage, and the slab's size wasn't varied for this case.", "These are differences between minima. No barrier was calculated, nor any decomposition of the ligands, and each gas is the one written molecule, though some would condense or form larger ones."], "doubts": ["Some of these results are doubtful; see the notes after them."], "values": [{"quantity": "energy to take up the last ligand from its acid", "definition": "[the starting surface] + HNMe₂ → [the surface with 1 NMe₂ on its Cu atom and 1 I fewer] + HI", "eV": {"r²SCAN+rVV10": 1.44, "HSE06-D3(BJ)": 2.22, "rev-vdW-DF2": 1.32, "RPBE": 1.77, "ωB97M-V": 1.99}, "agreement": "The 4 methods with dispersion agree on the sign, and span 0.90 eV, or 63% of r²SCAN+rVV10's value. RPBE, without dispersion, has the same sign as r²SCAN+rVV10."}, {"quantity": "energy for the atom to leave with its ligands", "definition": "[the surface with 1 NMe₂ on its Cu atom and 1 I fewer] → [the surface without its Cu atom and 1 I] + Cu(NMe₂)", "eV": {"r²SCAN+rVV10": 4.15, "HSE06-D3(BJ)": 4.3, "rev-vdW-DF2": 3.53, "RPBE": 1.82, "ωB97M-V": 4.07}, "agreement": "The 4 methods with dispersion agree on the sign, and span 0.77 eV, or 19% of r²SCAN+rVV10's value. RPBE, without dispersion, has the same sign as r²SCAN+rVV10."}, {"quantity": "energy for the atom to leave as its plain halide", "definition": "[the starting surface] → [the surface without its Cu atom and 1 I] + CuI", "eV": {"r²SCAN+rVV10": 3.74, "HSE06-D3(BJ)": 4.42, "rev-vdW-DF2": 3.17, "RPBE": 1.77, "ωB97M-V": 3.94}, "agreement": "The 4 methods with dispersion agree on the sign, and span 1.25 eV, or 33% of r²SCAN+rVV10's value. RPBE, without dispersion, has the same sign as r²SCAN+rVV10."}, {"quantity": "energy of the whole removal from this site", "definition": "[the starting surface] + HNMe₂ → [the surface without its Cu atom and 1 I] + Cu(NMe₂) + HI", "eV": {"r²SCAN+rVV10": 5.59, "HSE06-D3(BJ)": 6.52, "rev-vdW-DF2": 4.85, "RPBE": 3.58, "ωB97M-V": 6.06}, "agreement": "The 4 methods with dispersion agree on the sign, and span 1.67 eV, or 30% of r²SCAN+rVV10's value. RPBE, without dispersion, has the same sign as r²SCAN+rVV10."}, {"quantity": "energy of the vacancy's healing", "definition": "[the surface without its Cu atom and 1 I] → [the surface without its Cu atom and 1 I, with its other metal atoms free to change sites]", "eV": {"HSE06-D3(BJ)": -0.4, "rev-vdW-DF2": -0.82, "RPBE": -0.42, "ωB97M-V": -0.46}}, {"quantity": "energy of the whole removal from the bulk crystal", "definition": "[one Cu atom's share of the bulk crystal] + HNMe₂ → Cu(NMe₂) + HI", "eV": {"r²SCAN+rVV10": 4.56, "HSE06-D3(BJ)": 4.92, "rev-vdW-DF2": 3.98, "RPBE": 3.23, "ωB97M-V": 4.58}, "agreement": "The 4 methods with dispersion agree on the sign, and span 0.94 eV, or 21% of r²SCAN+rVV10's value. RPBE, without dispersion, has the same sign as r²SCAN+rVV10."}], "notes": ["The energies of leaving and removal are to the vacancy at the atom's own site. Adding the energy of healing gives them once its neighbours have moved."], "states": {"about": "All of these are r²SCAN+rVV10's, unless a key names another method. An atom's number is its place in the cell, and a bonded neighbour is any atom within about 1.3 times the sum of the covalent radii. A slab's gap and edges are those of the whole thin slab at its k-points, surface states and underside included, so they aren't the material's own. Those points omit Γ, so they can overstate even the slab's gap, and serve only to compare states. Where a molecule has no bound empty level, its LUMO is a state of its box. The dipole is the whole cell's, and is positive where its positive end is on top. Numbers differ from state to state. Positions are those of the reacting atom, its ligands and their bonded neighbours, or of the atoms around a vacancy, with the vacuum along +z.", "each": [{"state": "the starting surface", "formula": "Cu₂₄I₂₄", "bonded_neighbours_Å": {"Cu16": "I42 2.52, I38 2.52, I35 2.53"}, "bonds_that_tie_it_to_the_surface_Å": {"Cu16": [2.52, 2.52, 2.53]}, "bader_charges_e": {"Cu16": 0.36}, "gap_eV": {"r²SCAN+rVV10": 2.58, "HSE06-D3(BJ)": 3.56}, "band_edges_from_the_vacuum_eV": {"r²SCAN+rVV10": {"highest_filled": -5.01, "lowest_empty": -2.44}, "HSE06-D3(BJ)": {"highest_filled": -5.78, "lowest_empty": -2.23}}, "dipole_e_Å": 0.01, "positions_Å": "Cu16 4.21 -0.46 11.79; I35 4.22 1.65 10.40; I38 6.33 -1.45 12.74; I42 2.10 -1.45 12.74"}, {"state": "the surface with 1 NMe₂ on its Cu atom and 1 I fewer", "formula": "Cu₂₄C₂H₆NI₂₃", "other_starts_relaxed_by_dft_lie_higher_by_eV": [0.04], "bonded_neighbours_Å": {"Cu16": "N48 1.93, I41 2.48, Cu11 2.64"}, "bonds_that_tie_it_to_the_surface_Å": {"Cu16": [2.48]}, "ligands'_bonds_to_metal_atoms_Å": ["NMe₂: N48–Cu11 1.87, N48–Cu16 1.93"], "rise_from_its_starting_place_Å": 0.19, "bader_charges_e": {"Cu16": 0.44, "sum over the ligands": -0.41}, "gap_eV": {"r²SCAN+rVV10": 2.03, "HSE06-D3(BJ)": 3.01}, "band_edges_from_the_vacuum_eV": {"r²SCAN+rVV10": {"highest_filled": -4.96, "lowest_empty": -2.93}, "HSE06-D3(BJ)": {"highest_filled": -5.72, "lowest_empty": -2.71}}, "dipole_e_Å": 0.06, "positions_Å": "Cu11 6.51 -1.54 10.65; Cu16 4.23 -1.51 11.98; I41 1.90 -1.47 12.85; N48 6.09 -1.50 12.47; C49 6.47 -2.69 13.25; C50 6.43 -0.29 13.24; H51 5.95 -2.68 14.22; H52 7.55 -2.71 13.45; H53 6.20 -3.60 12.72; H54 5.88 -0.28 14.19; H55 6.18 0.61 12.68; H56 7.50 -0.27 13.47"}, {"state": "HNMe₂", "formula": "C₂H₇N", "bonded_neighbours_Å": {"H1": "N2 1.01"}, "bader_charges_e": {"H1": 0.34, "N2": -1.03}}, {"state": "HI", "formula": "HI", "bonded_neighbours_Å": {"H1": "I2 1.61"}, "bader_charges_e": {"H1": -0.06, "I2": 0.06}}, {"state": "the surface without its Cu atom and 1 I", "formula": "Cu₂₃I₂₃", "bonded_neighbours_Å": {"I40": "Cu23 2.47, Cu20 2.51", "I36": "Cu21 2.45, Cu11 2.51", "Cu15": "I43 2.51, I28 2.51, I29 2.52", "Cu21": "I36 2.45, I37 2.48", "I33": "Cu17 2.53, Cu2 2.56, Cu8 2.58", "Cu16": "I38 2.52, I30 2.53, I32 2.54", "Cu17": "I33 2.53, I39 2.55, I25 2.56", "Cu2": "I45 2.55, I33 2.56, I24 2.67, I29 2.69"}, "gap_eV": {"r²SCAN+rVV10": 1.85, "HSE06-D3(BJ)": 2.79}, "dipole_e_Å": -0.33, "positions_Å": "Cu2 8.48 0.34 8.25; Cu15 4.23 -0.35 7.65; Cu16 1.41 3.63 10.55; Cu17 7.30 3.72 10.51; Cu21 8.50 -1.51 11.91; I33 8.38 1.44 10.55; I36 6.22 -1.36 12.77; I40 2.30 -1.13 12.64"}, {"state": "Cu(NMe₂)", "formula": "CuC₂H₆N", "other_starts_relaxed_by_dft_lie_higher_by_eV": [0.0], "bonded_neighbours_Å": {"Cu1": "N2 1.80"}, "bader_charges_e": {"Cu1": 0.35, "N2": -1.01}, "homo_lumo_gap_eV": {"r²SCAN+rVV10": 1.55, "HSE06-D3(BJ)": 2.37}, "positions_Å": "Cu1 7.28 6.34 9.16; N2 7.97 7.85 8.49; C3 7.04 8.64 7.70; C4 9.22 7.68 7.77; H5 6.83 8.23 6.70; H6 7.48 9.64 7.55; H7 6.10 8.78 8.23; H8 9.11 7.22 6.78; H9 9.92 7.08 8.35; H10 9.67 8.67 7.62"}, {"state": "CuI", "formula": "CuI", "bonded_neighbours_Å": {"Cu1": "I2 2.32"}, "bader_charges_e": {"Cu1": 0.34, "I2": -0.34}}, {"state": "the surface without its Cu atom and 1 I, with its other metal atoms free to change sites", "formula": "Cu₂₃I₂₃", "other_starts_relaxed_by_dft_lie_higher_by_eV": [0.08, 0.12], "bonded_neighbours_Å": {"I34": "Cu16 2.56, Cu17 2.57, Cu15 2.60", "I40": "Cu20 2.50, Cu23 2.51", "Cu11": "I30 2.54, I32 2.55, I28 2.56", "Cu17": "I26 2.56, I34 2.57, I39 2.59", "Cu16": "I34 2.56, I33 2.57, I38 2.59", "Cu15": "I34 2.60, I43 2.65, I26 2.94, I33 2.95", "Cu5": "I46 2.56, I28 2.57, I27 2.61", "Cu12": "I37 2.53, I24 2.55, I35 2.67"}, "gap_eV": {"r²SCAN+rVV10": 1.45, "HSE06-D3(BJ)": 2.37}, "dipole_e_Å": -0.17}]}, "notes_on_the_results": {"doubts": ["In the surface with 1 NMe₂ on its Cu atom and 1 I fewer two Cu atoms are only 2.53 Å apart, against 3.34 at the start, so they may have bonded.", "In the surface without its Cu atom and 1 I two Cu atoms are only 2.52 Å apart, against 3.34 at the start, so they may have bonded.", "Against the bulk crystal the vacancy costs 1.03 eV in r²SCAN+rVV10 but 1.61 in HSE06-D3(BJ), so its form may be peculiar to the former."]}, "run_times": ["r²SCAN+rVV10 relaxation in our DFT code, with the learned potential PET-MAD choosing the steps, 9 runs (46 to 56 atoms): 52 to 143 s each on 16 vCPUs (AMD EPYC).", "r²SCAN+rVV10 single point in our DFT code, with a search for lower electronic states, 9 runs (46 to 56 atoms): 168 to 229 s each on 16 vCPUs (AMD EPYC).", "search for low forms with the learned potential PET-MAD and D3(BJ), 5 runs (46 to 56 atoms): 577 to 1,329 s each on 16 vCPUs (AMD EPYC, Intel Xeon).", "search for low forms with the learned potential PET-MAD and D3(BJ) (48 atoms): 972 s on 32 vCPUs (AMD EPYC).", "rev-vdW-DF2 single point in our DFT code, with a search for lower electronic states, 4 runs (46 to 56 atoms): 75 to 93 s each on 16 vCPUs (AMD EPYC).", "RPBE single point in our DFT code, with a search for lower electronic states, 4 runs (46 to 56 atoms): 69 to 92 s each on 16 vCPUs (AMD EPYC).", "HSE06-D3(BJ) single point in our DFT code, with a search for lower electronic states, 3 runs (46 to 56 atoms): 32 to 35 s each on one H200.", "ωB97M-V single point in our DFT code, with a search for lower electronic states, 4 runs (46 to 56 atoms): 91 to 119 s each on one H200.", "a run of our DFT code that needed more memory, 2 runs (56 atoms): 341 to 936 s each on 16 vCPUs (AMD EPYC).", "search for a molecule's low forms with the learned potential OrbMol-v2, 4 runs (2 to 10 atoms): 9 to 40 s each on 8 vCPUs (AMD EPYC).", "r²SCAN+rVV10 relaxation of a molecule in our DFT code, with the learned potential OrbMol-v2 choosing the steps, 5 runs (2 to 10 atoms): 12 to 195 s each on 16 vCPUs (AMD EPYC).", "r²SCAN+rVV10 single point of a molecule in our DFT code, with a search for lower electronic states, 5 runs (2 to 10 atoms): 39 to 109 s each on 8 vCPUs (AMD EPYC).", "rev-vdW-DF2 single point of a molecule in our DFT code, with a search for lower electronic states, 4 runs (2 to 10 atoms): 19 to 39 s each on 8 vCPUs (AMD EPYC).", "RPBE single point of a molecule in our DFT code, with a search for lower electronic states, 4 runs (2 to 10 atoms): 11 to 25 s each on 8 vCPUs (AMD EPYC).", "HSE06-D3(BJ) single point of a molecule in our DFT code, with a search for lower electronic states, 4 runs (2 to 10 atoms): 23 to 49 s each on 8 vCPUs (AMD EPYC).", "ωB97M-V single point of a molecule in our DFT code, with a search for lower electronic states, 3 runs (2 to 10 atoms): 83 to 99 s each on 8 vCPUs (AMD EPYC).", "HSE06-D3(BJ) single point in our DFT code, with a search for lower electronic states (46 atoms): 32 s on one H100.", "a run of our DFT code that needed more memory (10 atoms): 64 s on 8 vCPUs (AMD EPYC).", "ωB97M-V single point of a molecule in our DFT code, with a search for lower electronic states (10 atoms): 17 s on one H200.", "r²SCAN+rVV10 single point of the bulk crystal in our DFT code, with a search for lower electronic states (2 atoms): 5 s on 16 vCPUs (AMD EPYC).", "rev-vdW-DF2 single point of the bulk crystal in our DFT code, with a search for lower electronic states (2 atoms): 4 s on 16 vCPUs (AMD EPYC).", "RPBE single point of the bulk crystal in our DFT code, with a search for lower electronic states (2 atoms): 4 s on 16 vCPUs (AMD EPYC).", "HSE06-D3(BJ) single point of the bulk crystal in our DFT code, with a search for lower electronic states (2 atoms): 12 s on one H200.", "ωB97M-V single point of the bulk crystal in our DFT code, with a search for lower electronic states (2 atoms): 19 s on one H200."]}